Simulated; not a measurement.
{"formula": "Ag2CuAsS4", "space_group": "I-4", "property": "Seebeck coefficient against doping and temperature", "of": {"carriers": "holes"}, "method": {"name": "Boltzmann equation at a constant relaxation time, on r²SCAN's bands with spin–orbit coupling", "program": "The DFT code and BoltzTraP2 26.3.1", "known_error": "In our tests on 18 doped crystals with gaps under 1 eV in r²SCAN, it missed 76 measured coefficients by 24 μV/K in the median, and nine in ten by under 100."}, "notes": ["BoltzTraP2 interpolated the bands from 340 k-points that symmetry leaves distinct, and misses further points near the edges by about 4 meV.", "The undoped values hang on the gap, and the coefficient above all on the assumption that electrons and holes have the same relaxation time. At 300 K they hold only for a perfect crystal, since a real one's defects can outnumber so few carriers. At 300 K the coefficient can be tens of μV/K off, since the sums count no state over 18 kT from the Fermi level.", "Each mass is that of one parabolic band with as many holes and the same conductivity or Seebeck coefficient. Those are of the holes alone, and count the undoped crystal's own among them.", "The values without an axis are for grains of all orientations side by side.", "While one sign of carrier conducts, the coefficient depends on how the relaxation time changes with energy, and not on its length. The second set of values has scattering in proportion to the density of states, which in doped crystals missed measurements by more, nearly always falling short, and sometimes had the wrong sign.", "Doping only moves the Fermi level in the static crystal's bands, which is crude at 10²¹ per cm³. Phonon drag and polarons are left out, and whether the crystal can be so doped or so heated isn't calculated.", "The remaining notes are on the crystal's structure and ground state.", "r²SCAN puts Cu's and Ag's filled d levels too high, so such a compound's gap is typically 0.6 to 1.1 eV too narrow, and can close."], "caution": "Some of these results are doubtful; see the notes after them.", "values": {"net_doping_per_cm3": [1e+18, 1e+19, 1e+20, 1e+21], "seebeck_coefficient_microvolt_per_K": {"300 K": [636, 439, 250, 98], "600 K": [532, 538, 344, 161], "900 K": [-130, 307, 387, 199]}, "seebeck_coefficient_with_scattering_by_density_of_states_microvolt_per_K": {"300 K": [532, 337, 167, 44], "600 K": [-498, 282, 262, 94], "900 K": [-280, -342, 104, 136]}, "seebeck_coefficient_by_axis_microvolt_per_K": {"a": {"300 K": [636, 439, 252, 102], "600 K": [541, 541, 347, 165], "900 K": [-135, 310, 389, 201]}, "c": {"300 K": [636, 438, 248, 89], "600 K": [511, 530, 337, 154], "900 K": [-119, 302, 382, 195]}}, "conductivity_over_relaxation_time_1e18_per_ohm_m_s": {"300 K": [0.028, 0.28, 2.8, 25], "600 K": [0.029, 0.24, 2.3, 21], "900 K": [0.27, 0.28, 1.9, 17]}, "conductivity_over_relaxation_time_by_axis_1e18_per_ohm_m_s": {"a": {"300 K": [0.028, 0.28, 2.8, 26], "600 K": [0.029, 0.24, 2.4, 22], "900 K": [0.27, 0.28, 1.9, 18]}, "c": {"300 K": [0.028, 0.28, 2.8, 24], "600 K": [0.028, 0.23, 2.3, 20], "900 K": [0.26, 0.26, 1.8, 16]}}, "undoped_seebeck_coefficient_microvolt_per_K": {"300 K": -662, "600 K": -297, "900 K": -177}, "undoped_seebeck_coefficient_with_scattering_by_density_of_states_microvolt_per_K": {"300 K": -908, "600 K": -422, "900 K": -268}, "undoped_seebeck_coefficient_by_axis_microvolt_per_K": {"a": {"300 K": -654, "600 K": -291, "900 K": -184}, "c": {"300 K": -677, "600 K": -307, "900 K": -163}}, "undoped_conductivity_over_relaxation_time_1e18_per_ohm_m_s": {"300 K": 3.9e-05, "600 K": 0.028, "900 K": 0.29}, "undoped_conductivity_over_relaxation_time_by_axis_1e18_per_ohm_m_s": {"a": {"300 K": 3.8e-05, "600 K": 0.027, "900 K": 0.3}, "c": {"300 K": 4.1e-05, "600 K": 0.029, "900 K": 0.28}}, "undoped_carriers_of_each_sign_per_cm3": {"300 K": 190000000000000.0, "600 K": 1.8e+17, "900 K": 3.2e+18}, "fermi_level_below_the_valence_band_top_eV": {"300 K": [-0.11, -0.05, 0.01, 0.12], "600 K": [-0.3, -0.18, -0.06, 0.08], "900 K": [-0.42, -0.33, -0.16, 0.04]}, "conductivity_mass_in_electron_masses": {"300 K": [1.0, 1.0, 1.0, 1.1], "600 K": [1.2, 1.2, 1.2, 1.3], "900 K": [1.5, 1.5, 1.5, 1.7]}, "seebeck_mass_in_electron_masses": {"300 K": [3.0, 3.0, 3.2, 3.5], "600 K": [3.3, 3.3, 3.4, 3.4], "900 K": [3.2, 3.2, 3.2, 3.2]}, "highest_power_factor_over_relaxation_time_1e10_W_per_m_K2_s": {"300 K": 25, "600 K": 55, "900 K": 67}, "doping_at_that_power_factor_per_cm3": {"300 K": 6e+20, "600 K": 1e+21, "900 K": 1e+21}, "seebeck_coefficient_at_that_power_factor_microvolt_per_K": {"300 K": 127, "600 K": 164, "900 K": 199}, "gap_of_these_bands_eV": 0.56}, "structure": {"cell": {"a": 5.696, "c": 10.343}, "sites": [["Ag", "2a", 0, 0, 0], ["Ag", "2c", 0, 0.5, 0.25], ["Cu", "2b", 0, 0, 0.5], ["As", "2d", 0, 0.5, 0.75], ["S", "8g", 0.2045, 0.7426, 0.6251]], "relaxed_in": "r²SCAN", "starting_structure": "a calculated one from the Alexandria database"}, "ground_state": {"method": "r²SCAN", "program": "dft", "energy_above_hull_meV_per_atom": 13, "magnetic_order": "none"}, "notes_on_the_results": {"notes": ["The undoped crystal's own electrons and holes change the coefficient by 10 μV/K or more up to 10¹⁸ per cm³ at 600 K and up to 10¹⁹ at 900 K, and the second set's often at heavier doping and lower temperature too. Those values, of which some even have their sign reversed, hang on the gap, and on giving electrons and holes the same relaxation time. r²SCAN usually makes a gap too narrow. HSE06 gives these bands a gap of 1.34 eV.", "The bands have a gap of 0.56 eV, against a gap of 0.59 eV without spin–orbit coupling.", "Within 0.3 eV of their top, the valence bands have maxima at Γ (one valley), at Γ (one valley, shared by 2 bands, 0.05 eV lower), at the zone-boundary point k = (0.5, 0.5, 0) (2 valleys, with one spin, 0.18 eV lower), at the zone-boundary point k = (0.5, 0.5, 0) (2 valleys, with one spin, 0.21 eV lower) and further off at other points. Here k is in the reciprocal axes of the conventional cell. Valleys with a barrier of under 15 meV between them count as one. Where the coupling parts the spins, a valley that is named for a point may lie beside it.", "The highest power factor is sought among the dopings of 10¹⁷ to 10²¹ per cm³ that give the coefficient the carriers' own sign, and leave the Fermi level within 0.5 eV of the gap. At 900 K it is still rising at one of those limits."]}, "run_times": {"this_property": ["r²SCAN+SOC single point with band energies, 4 runs (8 atoms, 5×5×5 k-mesh): from 12 s (bands at 3 k-points) to 43 s (bands at 187 k-points) on 16 vCPUs (AMD EPYC), summing to 1.8 min.", "BoltzTraP2, band interpolation and Boltzmann transport (8 atoms, 12 bands, 340 irreducible k-points): 17 s on 4 vCPUs (Intel Xeon).", "BoltzTraP2, band interpolation and search for valleys (8 atoms, 12 bands, 340 irreducible k-points): 15 s on 4 vCPUs (Intel Xeon).", "Together these used 31 vCPU-minutes."]}}